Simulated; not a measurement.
{"formula": "C7H8ClNOZn", "space_group": "P2_12_12_1", "property": "band gap", "method": {"name": "HSE06, without phonons or spin–orbit coupling, but for the values that name the coupling", "program": "dft", "known_error": "In our tests on crystals other than halides to which it gave 4 to 6 eV, HSE06 missed 14 measured band gaps by 0.4 eV on average, nearly always too narrow, and 28 edges of absorption by as much, either way."}, "notes": ["Coordinates of k are in the reciprocal axes of the conventional cell."], "values": {"band_gap_eV": 4.55, "gap_type": "indirect", "valence_top_at": "zone-boundary point k = (0.5, 0.5, 0)", "conduction_bottom_at": "Γ", "least_direct_gap_eV": 4.74, "least_direct_gap_at": "Γ", "band_gap_with_spin_orbit_eV": 4.55}, "structure": {"cell": {"a": 4.767, "b": 9.188, "c": 18.217}, "sites": [["N", "4a", -0.0134, 0.0781, 0.1071], ["H", "4a", -0.0121, 0.06, 0.5254], ["H", "4a", -0.0225, 0.3458, 0.7752], ["H", "4a", 0.1531, 0.2259, 0.8362], ["H", "4a", 0.0534, 0.6059, 0.7822], ["H", "4a", 0.1446, 0.7352, 0.0587], ["H", "4a", 0.1767, 0.711, 0.256], ["H", "4a", 0.2261, 0.1837, 0.3487], ["H", "4a", 0.2596, 0.0357, 0.4608], ["Zn", "4a", 0.1165, 0.2731, 0.0671], ["C", "4a", 0.0376, 0.8231, 0.0868], ["C", "4a", 0.1075, 0.9667, 0.0715], ["C", "4a", 0.1663, 0.2951, 0.3609], ["C", "4a", 0.2076, 0.5523, 0.3405], ["C", "4a", 0.1785, 0.9966, 0.5138], ["C", "4a", 0.1791, 0.3199, 0.8002], ["C", "4a", 0.2097, 0.5889, 0.8243], ["O", "4a", 0.1195, 0.8478, 0.5113], ["Cl", "4a", 0.2447, 0.5361, 0.6308]], "relaxed_in": "r²SCAN+rVV10", "starting_structure": "a measured one from the Crystallography Open Database"}, "ground_state": {"method": "r²SCAN+rVV10", "program": "dft", "energy_above_hull_meV_per_atom": 165, "band_gap_eV": 3.59, "magnetic_order": "none"}, "notes_on_the_results": {"notes": ["Spin–orbit coupling doesn't change the gap in r²SCAN on this structure, and so is taken not to change HSE06's.", "The remaining notes are on the crystal's structure and ground state.", "Its volume ends 6% smaller than in the measured structure from which it began. The calculation leaves out thermal and zero-point expansion."]}, "run_times": {"this_property": ["HSE06 single point with band energies (76 atoms, 8 k-points, bands at 5 k-points): 60 s on 32 vCPUs (AMD EPYC).", "r²SCAN single point, 2 runs (76 atoms): 11 s (12 k-points) and 20 s (60 k-points) on 16 vCPUs (AMD EPYC).", "r²SCAN single point with band energies, 2 runs (76 atoms, 12 k-points): 16 s (bands at 8 k-points) and 24 s (bands at 33 k-points) on 16 vCPUs (AMD EPYC).", "r²SCAN+SOC single point with band energies (76 atoms, 12 k-points, with a search for the band edges over many further k-points): 3.8 min on 16 vCPUs (AMD EPYC).", "Together these used 1.9 vCPU-hours.", "Of these, the runs added for a study of the band edges with spin–orbit coupling (methods run: r²SCAN, r²SCAN+SOC) used 79 vCPU-minutes.", "A calculation may also rest on runs that weren't added for it."]}}